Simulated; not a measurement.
{"formula": "CsPtS2", "space_group": "Cmcm", "property": "band gap", "method": {"name": "HSE06, without phonons or spin–orbit coupling", "program": "dft", "known_error": "We have no test on such magnets, and in our tests on 44 magnetic insulators of 3d metals HSE06 missed the measured gap by 0.7 eV on average."}, "notes": ["Whether the gap is direct is judged in the zone of the magnetic cell, which is twice as large as the crystal's primitive cell and folds its bands.", "Spin–orbit coupling, which is left out, may change this gap.", "The remaining notes are on the crystal's structure and ground state.", "r²SCAN+rVV10 can choose the wrong magnetic order, or give one to a crystal that really has none."], "caution": "Some of these results are doubtful; see the notes after them.", "structure": {"cell": {"a": 6.185, "b": 13.271, "c": 6.939}, "sites": [["Cs", "4c", 0, 0.1574, 0.25], ["Pt", "4c", 0, 0.4986, 0.25], ["S", "8f", 0, 0.3861, 0.5018]], "relaxed_in": "r²SCAN+rVV10", "starting_structure": "a calculated one from the Alexandria database"}, "values": {"band_gap_eV": 0.79, "gap_type": "indirect, but nearly direct", "least_direct_gap_eV": 0.82, "band_gap_with_spin_orbit_eV": null, "sizes_of_the_largest_moments_within_atomic_spheres_μB": {"Pt": 0.27, "S": 0.21}}, "ground_state": {"method": "r²SCAN+rVV10", "program": "dft", "energy_above_hull_meV_per_atom": 151, "band_gap_eV": 0.27, "band_gap_with_spin_orbit_eV": 0.25, "magnetic_order": "antiferromagnetic"}, "notes_on_the_results": {"notes": ["HSE06 can hold up moments and open a false gap in a compound of a 4d or 5d metal that is really a metal, as many ruthenates and molybdates are.", "HSE06 with spin–orbit coupling isn't set up here for magnets. The change that the coupling makes in r²SCAN+rVV10 would leave a gap of 0.77 eV, but what it does to this partly filled shell there needn't hold in HSE06.", "The remaining notes are on the crystal's structure and ground state.", "In its magnetic order, a distortion strains the crystal by up to 0.3% and shifts atoms by up to 0.03 Å, which is averaged out in the structure that is given."]}, "run_times": {"this_property": ["HSE06 single point with band energies, 4 runs (16 atoms, 24 k-points, spin-polarised): from 10 min (bands at 10 k-points) to 17 min (bands at 17 k-points) on 32 vCPUs (Intel Xeon), summing to 57 min.", "PBEsol+U single point (16 atoms, 12 k-points, spin-polarised): 16 s on 4 vCPUs (Intel Xeon).", "HSE06 single point (16 atoms, 24 k-points, spin-polarised): 65 s on 32 vCPUs (Intel Xeon).", "Together these used 31 vCPU-hours."]}}